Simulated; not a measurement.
{"guest": "Sn", "face": "CoAl(110)", "about": "Sn in place of Co, from the face inwards. That bears on whether it gathers at the face of a growing film of CoAl, or is buried in it. The face was cut from the crystal with a = 2.84 Å, with Al and Co outermost. It's the face that NiAl and RhAl have lowest in rev-vdW-DF2, and its surface energy is 5% above that of CoAl's own lowest, (210), at the middle of the film's range of chemical potentials. In r²SCAN+rVV10 a thinner clean slab has a lower magnetic state, which isn't used.", "method": "Plane-wave PAW DFT in VASP 6.6.1, with its usual datasets at 450 eV. rev-vdW-DF2 made the structures, from the proposals of the learned potential PET-MAD. RPBE, BEEF-vdW and r²SCAN+rVV10 are single points on those, with all lengths scaled to each one's own lattice. The face is an ideal one, in a small cell with no other defect, and energies are electronic unless they say otherwise. The slab is Al36Co36, 10.1 Å thick with its lowest 24 atoms held, in a cell of 0.68 nm² by 23.5 Å. Its k-mesh is 3×3 for structures and 4×4 shifted for energies, which are extrapolated from a Gaussian smearing of 0.2 eV, and have a dipole correction. The slab's runs have no spin, and each state was tested for a magnet from one start in rev-vdW-DF2. Against rev-vdW-DF2's, lengths are +1.3% in RPBE, +0.7% in BEEF-vdW, -0.7% in r²SCAN+rVV10. The guest is counted from solid α-Sn, and the atom that it replaces from ferromagnetic solid Co, which needn't be in equilibrium with this compound.", "search": "One Co atom was replaced in each of 3 of its planes. At each site, PET-MAD relaxed 32 starts up to 1.5 Å off the site, and DFT the lowest one or two that stayed within 2.4 Å of it and left the other atoms on theirs. Any structure in which whole planes of the film had slid was set aside, even if lower, since these values are for the unfaulted film. The guest may be lower between the atoms, on top of the face, or where a neighbour has filled the site, none of which is sought here, and nor is any barrier.", "known_errors": ["Our check against measurements, mostly quoted ones, had only lone atoms in pure metals, with no halogen and only two on a lattice site. It added the interstitials' zero-point energies. For the deepest H's energy against the enthalpy of solution in the bulk, in 14 cases (H), rev-vdW-DF2 was off by a mean 0.11 eV (24% of their mean size), and by 21% in the changes between them, which met our mark. The first figure is 42% in RPBE, 52% in BEEF-vdW and 23% in r²SCAN+rVV10. For the face's state against the deepest, beside the enthalpy of segregation, in 15 cases (C, S, Si and H), rev-vdW-DF2 was off by a mean 0.29 eV (23% of their mean size), and by 56% in the changes between them, which missed our mark. The first figure is 25% in RPBE, 25% in BEEF-vdW and 30% in r²SCAN+rVV10. Those on a lattice site were off by 0.70 eV (50%) and 0.75 eV (79%), against measurements that we had marked beforehand as weak.", "In random samples, the differences between a case's states and tops moved by a mean 0.01 eV (1% of their mean size) and at most 0.10 eV, in 174 cases, with two more k-points each way in rev-vdW-DF2. Lone atoms' formation energies then moved by a mean 0.01 eV (1% of their mean size) and at most 0.14 eV, in 171 cases. The Bader charges' grid wasn't tested.", "Our DFT code, a second code with its own datasets, differed on the energies between states and tops by a mean 0.02 eV (1% of their mean size) and at most 0.14 eV, in 122 cases, and in r²SCAN+rVV10 by a mean 0.02 eV (1% of their mean size) and at most 0.15 eV, in 122 cases. It didn't repeat the formation energies.", "On lattice sites, a larger slab moved those differences in rev-vdW-DF2 by a mean 0.11 eV (13% of their mean size) and at most 0.53 eV, in 18 cases, and the formation energies by a mean 0.09 eV (5% of their mean size) and at most 0.59 eV, in 20 cases.", "Between the atoms, a larger slab moved those differences in rev-vdW-DF2 by a mean 0.08 eV (4% of their mean size) and at most 0.37 eV, in 9 cases, and the formation energies by a mean 0.05 eV (4% of their mean size) and at most 0.20 eV, in 9 cases.", "With three times the starts, on the same potential, 1 of 119 states and 1 of 15 tops were new or over 0.05 eV lower."], "sites": [{"site_under_the_outermost_atoms_Å": 0.2, "the_guest_lies": "beside or over the vacancy, rather than in it", "formation_energy_eV": {"rev-vdW-DF2": 0.01, "RPBE": 0.08, "BEEF-vdW": 0.1, "r²SCAN+rVV10": -0.04, "range": "0.14 eV, of values near zero", "signs": "differ"}, "energy_over_that_at_4.1_Å_eV": {"rev-vdW-DF2": -3.97, "RPBE": -3.81, "BEEF-vdW": -3.94, "r²SCAN+rVV10": -4.27, "range": "0.46 eV, 12% of their mean size", "signs": "agree"}, "in_rev-vdW-DF2": {"move_off_the_site_Å": 1.32, "height_over_the_clean_face's_outermost_atoms_Å": 1.12, "nearest_neighbours_Å": {"Al": [2.81, 2.81, 2.83, 2.83], "Co": [3.01, 3.02]}, "bader_charge_e": -0.4, "largest_move_of_a_film_atom_Å": 0.14, "it_and_its_neighbours_Å": "Sn 0.00 0.00 1.12; Al -1.49 -2.07 -0.05; Al 1.49 2.08 -0.05; Al 2.49 -0.66 -0.05; Al -2.49 0.66 -0.05; Co 0.92 -2.58 -0.13; Co -0.92 2.59 -0.13"}}, {"site_under_the_outermost_atoms_Å": 2.1, "the_guest_lies": "in the site", "formation_energy_eV": {"rev-vdW-DF2": 2.71, "RPBE": 2.76, "BEEF-vdW": 2.86, "r²SCAN+rVV10": 2.88, "range": "0.17 eV, 6% of their mean size", "signs": "agree"}, "energy_over_that_at_4.1_Å_eV": {"rev-vdW-DF2": -1.28, "RPBE": -1.13, "BEEF-vdW": -1.18, "r²SCAN+rVV10": -1.35, "range": "0.22 eV, 18% of their mean size", "signs": "agree"}, "in_rev-vdW-DF2": {"move_off_the_site_Å": 0.35, "height_over_the_clean_face's_outermost_atoms_Å": -1.79, "nearest_neighbours_Å": {"Co": [2.57, 2.57, 2.79, 2.79, 3.06, 3.06], "Al": [2.63, 2.63, 2.65, 2.65, 2.81, 2.81, 2.81, 2.81]}, "bader_charge_e": -0.64, "largest_move_of_a_film_atom_Å": 0.57, "it_and_its_neighbours_Å": "Sn 0.00 0.00 -1.79; Co -1.85 -0.66 -0.13; Co 1.85 0.66 -0.13; Al -1.50 -2.14 -2.09; Al 1.50 2.14 -2.09; Al 2.54 -0.70 -2.09; Al -2.54 0.70 -2.09; Co 0.93 -2.61 -2.12; Co -0.93 2.61 -2.12; Al 0.52 -1.45 0.56; Al -0.52 1.45 0.56; Al -0.49 1.38 -4.19; Al 0.49 -1.38 -4.19; Co -1.88 -0.67 -4.10; Co 1.88 0.67 -4.10"}}, {"site_under_the_outermost_atoms_Å": 4.1, "the_guest_lies": "in the site", "formation_energy_eV": {"rev-vdW-DF2": 3.98, "RPBE": 3.9, "BEEF-vdW": 4.04, "r²SCAN+rVV10": 4.23, "range": "0.33 eV, 8% of their mean size", "signs": "agree"}, "in_rev-vdW-DF2": {"move_off_the_site_Å": 0.13, "height_over_the_clean_face's_outermost_atoms_Å": -4.01, "nearest_neighbours_Å": {"Al": [2.62, 2.62, 2.64, 2.64, 2.67, 2.67, 2.68, 2.69], "Co": [2.74, 2.74, 2.79, 2.79, 2.87, 2.87]}, "bader_charge_e": -0.99, "largest_move_of_a_film_atom_Å": 0.32, "it_and_its_neighbours_Å": "Sn 0.00 0.00 -4.01; Al -1.49 -2.15 -4.07; Al 1.49 2.15 -4.07; Al 2.54 -0.72 -4.07; Al -2.54 0.72 -4.08; Al -0.51 1.45 -1.82; Al 0.51 -1.45 -1.82; Al 0.50 -1.41 -6.24; Al -0.50 1.41 -6.24; Co -1.86 -0.65 -2.10; Co 1.86 0.65 -2.10; Co 0.94 -2.63 -4.07; Co -0.94 2.63 -4.07; Co -1.87 -0.66 -6.09; Co 1.87 0.66 -6.09"}}], "doubts": ["Some of these results are doubtful; see the notes after them."], "notes_on_the_results": {"doubts": ["The state at 0.2 Å isn't the lowest that was found. A structure with the guest over 2.4 Å from the site lies 0.15 eV lower, in rev-vdW-DF2 on the structures' mesh, and such structures weren't sought for themselves.", "The state at 2.1 Å isn't the lowest that was found. A structure with one of the film's atoms moved by over 1.5 Å lies 2.14 eV lower, in rev-vdW-DF2 on the structures' mesh, and such structures weren't sought for themselves."]}, "run_times": ["rev-vdW-DF2 single points on a crystal at several volumes in VASP, 3 runs (2 atoms): 338 to 444 s each on 16 vCPUs (AMD EPYC).", "RPBE single points on a crystal at several volumes in VASP, 3 runs (2 atoms): 24 to 76 s each on 16 vCPUs (AMD EPYC, Intel Xeon).", "BEEF-vdW single points on a crystal at several volumes in VASP, 3 runs (2 atoms): 388 to 406 s each on 16 vCPUs (AMD EPYC, Intel Xeon).", "r²SCAN+rVV10 single points on a crystal at several volumes in VASP, 3 runs (2 atoms): 83 to 303 s each on 16 vCPUs (AMD EPYC).", "a search with the learned potential PET-MAD, 4 runs (72 atoms): 52 to 66 s each on 16 vCPUs (AMD EPYC).", "rev-vdW-DF2 relaxation of a slab in VASP, with the learned potential PET-MAD choosing the steps, 8 runs (72 atoms): 583 to 2,029 s each on 16 vCPUs (AMD EPYC, Intel Xeon).", "rev-vdW-DF2 single point on a slab in VASP, with Bader's charges by critic2, 4 runs (72 atoms): 518 to 895 s each on 16 vCPUs (AMD EPYC).", "RPBE, BEEF-vdW and r²SCAN+rVV10 single points on a slab in VASP, 4 runs (72 atoms): 2,107 to 4,083 s each on 16 vCPUs (AMD EPYC, Intel Xeon).", "rev-vdW-DF2 test for spin in VASP, 4 runs (72 atoms): 4,205 to 13,590 s each on 16 vCPUs (AMD EPYC, Intel Xeon)."]}